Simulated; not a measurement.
{"formula": "Ba5CmO6", "space_group": "C2/m", "property": "relaxed structure and formation energy", "method": {"name": "r²SCAN", "program": "dft", "known_error": "On compounds of Pa to Cm in our tests, with or without rVV10, it missed over 50 measured formation enthalpies by 0.07 to 0.08 eV per atom and 147 volumes by 2.2% on average."}, "notes": ["DFT took every step of the relaxation. No distortion of lower symmetry was looked for, except any that an order of spins or orbitals brings, so the crystal may be unstable against one.", "The values with spin–orbit coupling rest on a further run, with no atom moved and the spins started along c. All the others leave it out. With Pa to Cm we haven't tested the coupling's effect on the formation energy against measurement, and it can differ much between functionals and between programs.", "The hull is built from a list of measured and predicted phases of these elements, in the same method. Most of those were relaxed by a learned potential and then loosely by DFT, which in a few left the potential's cell as it was.", "In our tests the cohesive energies of Th to Cm missed by up to 1 eV per atom.", "The density takes Cm's mass number as 247.", "The states at the Fermi level are averaged over about 0.1 eV.", "A label such as Ba1 counts that element's sites, in the structure's order.", "The formation energy is relative to bcc Ba, antiferromagnetic distorted double hcp Cm and O₂ molecules.", "Our list of phases has no other structure of this formula, so none was compared.", "Nearly all the compounds of Cm from which the hull is built are copies of like elements' compounds, so a missing competing phase is likelier than usual.", "Curium has no stable isotope, so this crystal is radioactive.", "Without a U, r²SCAN can turn an insulating oxide or halide with moments into a metal.", "r²SCAN can choose the wrong magnetic order in a metal."], "caution": "Some of these results are doubtful; see the notes after them.", "structure": {"cell": {"a": 6.653, "b": 11.54, "c": 6.618, "beta": 109.4}, "sites": [["Ba", "2a", 0, 0, 0], ["Ba", "4g", 0, 0.334, 0], ["Ba", "4h", 0, 0.167, 0.5], ["Cm", "2d", 0, 0.5, 0.5], ["O", "4i", 0.2803, 0, 0.7322], ["O", "8j", 0.224, 0.3521, 0.7261]], "relaxed_in": "r²SCAN", "before_relaxation": {"source": "a guess, made by putting other elements into another crystal's structure, with its cell estimated from like compounds, by learned potentials and a fit to DFT's volumes", "space_group": "C2/m", "cell": {"a": 6.686, "b": 11.609, "c": 6.654, "beta": 109.38}, "sites": [["Ba", "2a", 0, 0, 0], ["Ba", "4g", 0, 0.3347, 0], ["Ba", "4h", 0, 0.1673, 0.5], ["Cm", "2d", 0, 0.5, 0.5], ["O", "4i", 0.2814, 0, 0.7307], ["O", "8j", 0.2226, 0.3529, 0.7244]]}}, "values": {"formation_energy_eV_per_atom": -2.795, "energy_above_hull_meV_per_atom": 15, "cohesive_energy_eV_per_atom": 5.38, "band_gap_eV": 0.0, "states_at_fermi_level_per_eV_per_atom": 0.18, "unenhanced_sommerfeld_coefficient_mJ_per_K2_per_mol_of_atoms": 0.42, "density_g_per_cm3": 7.14, "volume_Å3_per_atom": 19.97, "magnetic_order": "antiferromagnetic", "kind_of_order_is_decided_in_this_method": false, "net_moment_μB_per_formula_unit": 0.0, "formation_energy_with_spin_orbit_eV_per_atom": -2.791, "band_gap_with_spin_orbit_eV": 0.0, "states_at_fermi_level_with_spin_orbit_per_eV_per_atom": 0.18, "dimensions_of_bonding": 3, "is_polar": false, "nearest_neighbours_Å": {"Cm–O": 2.43, "Ba–O": 2.69}, "neighbours": {"Ba1": "6 O (4 at 2.71 and 2 at 2.97 Å) [BaO₆ octahedron, angles 78 to 102°]", "Ba2": "6 O (2 at 2.69, 2 at 2.71 and 2 at 3.01 Å) [BaO₆ octahedron, uneven bonds, angles 79 to 96°]", "Ba3": "6 O (2 at 2.74, 2 at 2.75 and 2 at 2.77 Å) [BaO₆ octahedron, angles 78 to 96°]", "Cm": "6 O (4 at 2.43 and 2 at 2.45 Å) [CmO₆ octahedron]", "O1": "1 Cm at 2.45 Å and 5 Ba (2 at 2.69, 2 at 2.77 and 1 at 2.97 Å)", "O2": "1 Cm at 2.43 Å and 5 Ba at 2.71 to 3.01 Å"}, "shortest_distances_of_other_pairs_Å": {"Ba–Cm": 3.82, "Ba–Ba": 3.83}, "lowest_mixture_of_other_formulas": [{"formula": "BaO", "space_group": "Fm-3m", "share_of_atoms": 0.583, "formation_energy_eV_per_atom": -2.759, "structure_is_from": "the Materials Project"}, {"formula": "BaCm2O4", "space_group": "Pnma", "share_of_atoms": 0.292, "formation_energy_eV_per_atom": -3.318, "structure_is_by_analogy": true}, {"formula": "Ba2O", "space_group": "Ibam", "share_of_atoms": 0.125, "formation_energy_eV_per_atom": -1.86, "structure_is_from": "our own calculations"}], "energy_above_that_mixture_meV_per_atom": 15}, "notes_on_the_results": {"notes": ["Through their 6 O, Ba1 and Ba2 each share edges with 10 Ba and 2 Cm, and corners with 4 Ba (Ba–O–Ba 168 to 169°) and 2 Cm. Through its 6 O, Ba3 shares edges with 9 Ba and 3 Cm, and corners with 6 Ba (Ba–O–Ba 168 to 169°). Through its 6 O, Cm shares edges with 12 Ba, and corners with 6 Ba.", "The relaxed crystal is itself among the listed phases, one built by analogy with a form of Ba₅SmO₆.", "The magnetic order is undecided, since the lowest states are too close to rank with confidence.", "Its Fermi level lies about 0.7 eV above a gap of about 1.9 eV, with 2 electrons between them for every 24 atoms."]}, "run_times": {"relaxation_and_ground_state": ["r²SCAN single point (12 atoms, 36 k-points, spin-polarised): 40 s on 4 vCPUs (Intel Xeon).", "r²SCAN single point, 14 runs (spin-polarised): from 17 s (12 atoms, 120 k-points, light settings) to 87 s (12 atoms, 420 k-points) on 16 vCPUs (Intel Xeon), summing to 9.7 min.", "r²SCAN relaxation (12 atoms, 180 k-points, spin-polarised, 6 steps): 3.1 min on 16 vCPUs (Intel Xeon).", "r²SCAN single point with band energies (24 atoms, 256 k-points, bands at 162 k-points, spin-polarised): 4.6 min on 16 vCPUs (Intel Xeon).", "r²SCAN single point with density of states (24 atoms, 54 k-points, 432-point k-mesh for the density of states, spin-polarised): 2.1 min on 16 vCPUs (Intel Xeon).", "r²SCAN+SOC single point with density of states (24 atoms, 54 k-points, 432-point k-mesh for the density of states): 19 min on 16 vCPUs (Intel Xeon).", "Together these used 10 vCPU-hours."]}}